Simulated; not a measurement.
{"formula": "Mg6Pd2Ag", "space_group": "P-3m1", "property": "optical response and colour of a metal", "method": {"name": "r²SCAN", "program": "dft", "known_error": "In our tests on 21 metals, its reflectance near 633 nm missed the measured one by 4 percentage points in the median, but by 19 to 28 in copper, TiN and AuAl₂, and in an earlier test by 38 in VN."}, "notes": ["The spectrum is that of independent particles, without local fields or spin–orbit coupling. The free electrons' damping isn't calculated, but taken as 0.1 eV. The transitions between bands are smeared by 0.1 eV, and their lifetimes, which would smooth peaks and dips, are left out.", "A reflectance is a flat surface's at normal incidence, and the colour is that of its mirror reflection in daylight. They and ε are means over polarisations. The film is free-standing and has that mean ε, and the sunlight is AM1.5G. The sphere is far smaller than the wavelength, and a value for a range is a mean over photon energy. The dip is the lowest clear local minimum from 390 to 750 nm, and its place is only rough.", "The lowest plasmon is taken as the first energy at which ε₁ rises through zero with an ε₂ under 2, or under 5 if that zero is sharp. The strongest peak of energy loss can lie far higher. Over 8 eV ε₁ often grazes zero, so the plasmon can be many eV wide, and another zero could have counted. Its energy hasn't been tested against measurement."], "structure": {"cell": {"a": 4.652, "c": 8.622}, "sites": [["Mg", "2c", 0, 0, 0.3088], ["Mg", "2d", "1/3", "2/3", 0.0969], ["Mg", "2d", "1/3", "2/3", 0.4419], ["Pd", "2d", "1/3", "2/3", 0.7602], ["Ag", "1a", 0, 0, 0]], "relaxed_in": "r²SCAN", "starting_structure": "a calculated one from the Alexandria database"}, "values": {"unscreened_plasma_energy_of_free_electrons_eV": 7.27, "least_unscreened_plasma_energy_over_polarisations_eV": 6.95, "polarisation_of_plasmon_and_onset": "none, as they are those of the mean ε", "lowest_plasmon_eV": 11.53, "interband_onset_eV": null, "reflectance_percent": {"450 nm": 68, "550 nm": 65, "633 nm": 57, "650 nm": 58}, "permittivity_at_633_nm": {"ε1": -5.2, "ε2": 12}, "dip_in_reflectance": {"wavelength_nm": 620, "reflectance_percent": 57}, "interband_ε2": {"0.5 eV": 58, "0.75 eV": 18, "1 eV": 10, "1.25 eV": 6.4, "1.5 eV": 6.0, "2 eV": 13, "3 eV": 6.8, "5 eV": 2.8}, "plasmonic_quality_−ε1/ε2_at_633_nm": 0.43, "colour_CIELAB": {"L*": 84, "a*": -5, "b*": -4, "C*": 7}, "sunlight_absorbed_by_an_opaque_piece_percent": 23, "daylight_through_a_10_nm_film_percent": 27, "width_of_hyperbolic_range_eV": 0.0, "absorption_of_a_small_sphere_in_water_um2_per_um3": {"400 to 700 nm": 21, "700 to 1350 nm": 3.8}, "mean_interband_ε2_from_800_to_2500_nm": 15}, "ground_state": {"method": "r²SCAN", "program": "dft", "energy_above_hull_meV_per_atom": 41, "magnetic_order": "none"}, "notes_on_the_results": {"notes": ["The free electrons' plasma energy is 7.27 eV (7.4 across c and 7.0 along c). With the transitions between bands, the lowest plasmon lies at 11.53 eV, where the mean ε₁ rises through zero and ε₂, with the free electrons' part, is 0.94.", "Up to 8 eV, the mean ε₂ of the transitions between bands has a local peak of 16 at 2.2 eV. It is already over 1 at 0.3 eV, the lowest energy that is looked at, so no onset is given. A clear window, in which it stays under 1 just above the plasmon, is looked for only where the plasmon lies under 5 eV.", "At 633 nm, by axis, ε is −7.4 + 12i across c and −1.0 + 13i along c. Depending on the polarisation, it reflects 61% across c and 49% along c, a contrast of 12 points.", "Between 0.5 and 5 eV, a small sphere of it in water absorbs with its most prominent peak at 4.92 eV, where its cross-section for each volume is 174 μm² per μm³ and ε is −2.8 + 2.8i. The sphere's plasmon needs ε₁ near −3.5 and a small ε₂."]}, "run_times": {"this_property": ["r²SCAN single point with independent-particle optics (9 atoms, 450 k-points, 118 bands, k·p interpolation between the k-points): 78 s on 4 vCPUs (AMD EPYC)."]}}